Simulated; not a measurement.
{"formula": "AgTiTeO6", "space_group": "C2/c", "property": "phonon spectrum", "method": {"name": "harmonic phonons by finite displacements in r²SCAN", "program": "The DFT code for the forces and phonopy 4.13 for the interpolation, with our own scripts for the force constants and sums", "known_error": "In our tests of r²SCAN on magnetic insulators, mostly with a U, the highest optical frequency at Γ, without any longitudinal shift, was typically 1% from the measured one and at worst 35% (17 crystals), and the entropy, which lacks the spins' part, up to 22% too low (4)."}, "notes": ["The force constants are from frozen waves at 6 distinct wavevectors, on a superlattice that is at least 10 Å across.", "The LO–TO splitting is from Born charges and ε∞ found by perturbation theory with PBEsol+U, on the crystal as relaxed in PBEsol+U, with a U of 5 eV on Ag, so the longitudinal modes and the highest frequency are less sure than the rest.", "The optical frequencies at Γ are without the shift of the longitudinal modes.", "The sums over the modes are given whether or not the crystal survives to each temperature, and leave out anharmonicity, thermal expansion and the spins' part.", "An instability between the calculated wavevectors could be missed, as could a weak one to a uniform strain.", "The Debye temperature is that of a Debye spectrum with the same mean frequency, and can lie far from the usual one, which rests on the sound waves.", "The dispersion's lines are in the reciprocal axes of the conventional cell, and run from Γ up to the wave that doubles the primitive cell. A point with * is interpolated, which is least sure for the lowest branches, and can make a real mode imaginary. At ζ = 0 the longitudinal modes have their shift for that direction.", "Wavevectors q are in the reciprocal axes of the conventional cell. After ≡ comes the shortest equivalent one.", "The values leave out spin–orbit coupling.", "The remaining notes are on the crystal's structure and ground state.", "r²SCAN can choose the wrong magnetic order, or give one to a crystal that really has none."], "caution": "The crystal's structure or ground state is in some doubt; see the notes after the results.", "structure": {"cell": {"a": 5.06, "b": 9.23, "c": 9.566, "beta": 92.05}, "sites": [["Ag", "4a", 0, 0, 0], ["Ti", "4e", 0, 0.3036, 0.25], ["Te", "4e", 0, 0.6323, 0.25], ["O", "8f", 0.1462, 0.472, 0.3573], ["O", "8f", 0.193, 0.1524, 0.3649], ["O", "8f", 0.1943, 0.2274, 0.8571]], "relaxed_in": "r²SCAN", "starting_structure": "a calculated one from the Alexandria database"}, "values": {"has_imaginary_modes": false, "highest_frequency_cm-1": 726, "optical_frequencies_at_gamma_cm-1": [64, 68, 88, 96, 110, 119, 134, 137, 166, 168, 180, 210, 217, 222, 230, 266, 268, 306, 309, 317, 325, 327, 331, 338, 341, 349, 357, 423, 436, 458, 462, 475, 493, 507, 511, 530, 549, 568, 572, 575, 577, 608, 647, 650, 653, 654, 669, 679, 682, 702, 706], "highest_longitudinal_frequency_at_gamma_cm-1": 714, "frequencies_at_zone_boundary_cm-1": {"q = (0, 0, 1/2)": [33, 33, 42, 42, 78, 78, 102, 102, 124, 124, 157, 157, 180, 180, 212, 212, 225, 225, 268, 268, 307, 307, 324, 324, 327, 327, 339, 339, 356, 356, 431, 431, 460, 460, 486, 486, 508, 508, 553, 553, 566, 566, 581, 581, 649, 649, 654, 654, 660, 660, 680, 680, 704, 704], "q = (1, 0, 0) ≡ (0, 1, 0)": [61, 77, 77, 87, 87, 115, 120, 126, 133, 146, 158, 175, 176, 191, 195, 212, 240, 242, 246, 260, 282, 288, 296, 303, 305, 315, 359, 362, 375, 389, 431, 449, 467, 479, 481, 483, 529, 535, 559, 575, 575, 590, 596, 605, 612, 621, 638, 661, 670, 677, 677, 687, 713, 726], "q = (1, 0, 1/2) ≡ (0, 1, 1/2)": [70, 70, 86, 86, 96, 96, 117, 117, 149, 149, 171, 171, 177, 177, 202, 202, 241, 241, 255, 255, 286, 286, 297, 297, 311, 311, 361, 361, 384, 384, 440, 440, 472, 472, 481, 481, 534, 534, 569, 569, 577, 577, 604, 604, 610, 610, 652, 652, 672, 672, 684, 684, 717, 717], "q = (1/2, 1/2, 1/2)": [70, 78, 90, 91, 95, 97, 114, 114, 145, 148, 158, 165, 195, 196, 204, 221, 242, 242, 254, 259, 283, 284, 291, 300, 306, 306, 345, 351, 370, 373, 452, 453, 465, 477, 491, 504, 516, 523, 564, 573, 577, 589, 592, 600, 614, 636, 661, 665, 671, 680, 697, 699, 701, 701], "q = (1/2, 1/2, 0)": [74, 74, 83, 88, 94, 106, 115, 127, 131, 140, 156, 177, 189, 205, 207, 218, 236, 244, 251, 271, 274, 283, 289, 303, 305, 311, 349, 350, 363, 378, 445, 455, 468, 473, 491, 503, 510, 526, 567, 567, 584, 592, 594, 597, 619, 623, 661, 663, 677, 679, 694, 694, 702, 708]}, "dispersion_cm-1": {"(ζ, 0, 0)": {"ζ = 0": [0, 0, 0, 64, 68, 88, 96, 110, 120, 134, 137, 166, 169, 180, 210, 217, 222, 230, 266, 268, 309, 317, 325, 326, 327, 331, 338, 341, 349, 357, 423, 458, 462, 475, 484, 507, 511, 513, 549, 553, 568, 572, 577, 606, 625, 647, 650, 653, 653, 669, 682, 693, 702, 706], "ζ = 1/2*": [78, 83, 89, 94, 102, 104, 118, 124, 134, 143, 147, 165, 186, 195, 210, 213, 238, 244, 260, 266, 280, 289, 295, 304, 305, 311, 342, 345, 370, 376, 444, 452, 465, 469, 491, 504, 519, 526, 567, 573, 574, 588, 597, 600, 620, 623, 657, 664, 677, 684, 693, 700, 702, 703], "ζ = 1": [61, 77, 77, 87, 87, 115, 120, 126, 133, 146, 158, 175, 176, 191, 195, 212, 240, 242, 246, 260, 282, 288, 296, 303, 305, 315, 359, 362, 375, 389, 431, 449, 467, 479, 481, 483, 529, 535, 559, 575, 575, 590, 596, 605, 612, 621, 638, 661, 670, 677, 677, 687, 713, 726]}, "(0, ζ, 0)": {"ζ = 0": [0, 0, 0, 64, 68, 88, 96, 110, 119, 134, 140, 166, 168, 180, 210, 217, 222, 230, 266, 268, 306, 309, 319, 327, 331, 337, 341, 349, 357, 376, 423, 436, 458, 475, 485, 493, 507, 530, 549, 556, 568, 572, 575, 608, 636, 647, 650, 653, 659, 674, 679, 682, 702, 714], "ζ = 1/2*": [34, 55, 73, 80, 84, 110, 110, 124, 129, 133, 137, 155, 179, 180, 203, 223, 226, 232, 255, 267, 295, 300, 303, 312, 321, 330, 354, 361, 372, 375, 424, 442, 468, 474, 484, 486, 530, 539, 541, 560, 572, 573, 586, 606, 629, 635, 644, 654, 667, 676, 678, 685, 709, 720], "ζ = 1": [61, 77, 77, 87, 87, 115, 120, 126, 133, 146, 158, 175, 176, 191, 195, 212, 240, 242, 246, 260, 282, 288, 296, 303, 305, 315, 359, 362, 375, 389, 431, 449, 467, 479, 481, 483, 529, 535, 559, 575, 575, 590, 596, 605, 612, 621, 638, 661, 670, 677, 677, 687, 713, 726]}, "(0, 0, ζ)": {"ζ = 0": [0, 0, 0, 64, 68, 90, 96, 110, 126, 134, 137, 167, 173, 180, 210, 217, 222, 230, 266, 270, 306, 309, 317, 325, 327, 331, 338, 341, 356, 357, 423, 442, 458, 462, 475, 495, 507, 511, 549, 555, 568, 572, 575, 577, 645, 647, 650, 653, 653, 669, 680, 682, 702, 706], "ζ = 1/4*": [18, 19, 37, 56, 63, 94, 96, 107, 125, 126, 146, 165, 176, 181, 210, 216, 223, 228, 267, 270, 306, 308, 320, 325, 326, 330, 338, 340, 356, 357, 425, 439, 459, 461, 479, 492, 507, 510, 550, 555, 567, 568, 579, 579, 647, 648, 650, 655, 655, 666, 680, 681, 703, 705], "ζ = 1/2": [33, 33, 42, 42, 78, 78, 102, 102, 124, 124, 157, 157, 180, 180, 212, 212, 225, 225, 268, 268, 307, 307, 324, 324, 327, 327, 339, 339, 356, 356, 431, 431, 460, 460, 486, 486, 508, 508, 553, 553, 566, 566, 581, 581, 649, 649, 654, 654, 660, 660, 680, 680, 704, 704]}}, "density_of_states": {"bin_width_cm-1": 40, "percent_of_modes": [0, 4, 9, 7, 6, 6, 5, 9, 5, 4, 1, 6, 5, 4, 9, 4, 8, 7, 0]}, "mean_frequency_cm-1": 378, "mean_frequency_by_element_cm-1": {"Ag": 133, "Ti": 297, "Te": 238, "O": 455}, "debye_temperature_of_the_mean_frequency_K": 724, "widest_gap_cm-1": 32, "branch_groups": [{"branches": 30, "range_cm-1": [0, 391], "kinetic_energy_percent": {"O": 48, "Ag": 20, "Te": 17, "Ti": 16}}, {"branches": 24, "range_cm-1": [423, 726], "kinetic_energy_percent": {"O": 91}}], "zero_point_energy_meV_per_atom": 70.2, "vibrational_free_energy_meV_per_atom": {"50 K": 70, "100 K": 68, "200 K": 59, "298 K": 43, "600 K": -41, "1000 K": -207}, "vibrational_entropy_J_per_K_mol_atoms": {"50 K": 1.4, "100 K": 4.9, "200 K": 12.3, "298 K": 18.9, "600 K": 33.6, "1000 K": 45.7}, "isochoric_heat_capacity_J_per_K_mol_atoms": {"50 K": 3.0, "100 K": 7.4, "200 K": 14.3, "298 K": 18.5, "600 K": 22.9, "1000 K": 24.2}, "isochoric_specific_heat_at_298_K_J_per_g_K": 0.439, "mean_on_site_force_constant_N_per_m": {"Ag": 143, "Ti": 323, "Te": 685, "O": 226}, "rms_displacement_along_one_axis_at_298_K_Å": {"Ag": 0.086, "Ti": 0.084, "Te": 0.071, "O": 0.089}, "rms_displacement_along_one_axis_at_0_K_Å": {"Ag": 0.038, "Ti": 0.042, "Te": 0.031, "O": 0.056}, "rms_displacement_by_axis_at_298_K_Å": {"Ag": {"a": 0.08, "b": 0.095, "c": 0.082}, "Ti": {"a": 0.072, "b": 0.073, "c": 0.102}, "Te": {"a": 0.065, "b": 0.07, "c": 0.078}, "O": {"a": 0.086, "b": 0.089, "c": 0.093}}}, "ground_state": {"method": "r²SCAN", "program": "dft", "energy_above_hull_meV_per_atom": 28, "magnetic_order": "antiferromagnetic"}, "notes_on_the_results": {"notes": ["The zone's boundary is listed only where a wave doubles the cell. The softest mode there has 38% of its kinetic energy on Te, 28% on O, 19% on Ag and 15% on Ti.", "The forces are those of its calculated antiferromagnetic order at 0 K.", "The remaining notes are on the crystal's structure and ground state.", "The crystal's relaxation began in space group P-31c with 18 atoms in the primitive cell, and didn't keep that symmetry.", "Against the structure on which the magnetic orders were first compared, the lowest one's relaxation strains the crystal by up to 3.1% and shifts atoms by up to 0.38 Å.", "Without a U, the gap in r²SCAN of a compound with moments on an open d shell can be several times too narrow."]}, "run_times": {"this_property": ["r²SCAN single point, 134 runs (spin-polarised): from 66 s (36 atoms, 128 k-points) to 5.9 min (72 atoms, 64 k-points) on 16 vCPUs (AMD EPYC), summing to 7.4 h.", "PBEsol+U single point, 2 runs (36 atoms, 24 k-points, spin-polarised): 40 to 46 s each on 4 vCPUs (AMD EPYC).", "PBEsol+U single point, 2 runs (36 atoms, spin-polarised): 28 s (90 k-points) and 34 s (96 k-points) on 16 vCPUs (AMD EPYC).", "PBEsol+U search for the lowest filling of the orbitals (36 atoms, 6 k-points, spin-polarised, light settings): 18 s on 4 vCPUs (AMD EPYC).", "PBEsol+U relaxation (36 atoms, 54 k-points, spin-polarised, 7 steps): 47 s on 16 vCPUs (AMD EPYC).", "PBEsol+U single point with band energies, 3 runs (36 atoms, 90 k-points, spin-polarised): from 50 s (bands at 53 k-points) to 82 s (bands at 122 k-points) on 16 vCPUs (AMD EPYC), summing to 3.3 min.", "PBEsol+U DFPT permittivity and Born charges with their ground state (36 atoms, 90 k-points, further k-points of its own for the field's response, spin-polarised): 7.2 min on 16 vCPUs (AMD EPYC).", "phonopy, phonon spectrum and thermal properties from given force constants (18 atoms): 8 s on 4 vCPUs (AMD EPYC).", "phonopy, phonon density of states from given force constants (18 atoms): 4 s on 4 vCPUs (AMD EPYC).", "phonopy, phonon dispersion from given force constants (18 atoms): 2 s on 4 vCPUs (AMD EPYC).", "Together these used 122 vCPU-hours."]}}